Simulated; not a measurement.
{"formula": "Ba2N2Te", "space_group": "C2/m", "property": "orbital make-up of the electronic states", "method": {"name": "r²SCAN+rVV10, with Löwdin's projections of the states", "program": "our DFT code", "known_error": "In our tests on 61 crystals, our DFT code and VASP agreed within 0.05 eV on a centre and 1 point on a share nine times in ten, but another choice of orbitals often changes a share by 10 to 60% of itself, and typically moves a centre by 0.1 eV, or by 0.3 for an early metal's d and 0.7 for a metal's p."}, "notes": ["Our DFT code projects the states on free atoms' orbitals, made orthogonal by Löwdin's method, and our own script averages over energy, so counts and shares are approximate.", "A shell's centre is the mean energy of the middle 80% of its filled states, over all its element's atoms, and its marks are the means around their 10% and 90% points. Its count includes its share of the bonds, so a formally empty shell has one too.", "What a shell has below the lowest energy that is counted, as in the 2s bands of N, O and F, is left out, so its count can be short.", "Energies are from the valence-band top, and states are counted down to −12 eV, or −17 for Ba 5p and Te 5s. A shell may have gaps between its marks, so its centre is a mean and needn't be a level. Weight in a distant band can pull a mark far out, and the centre too.", "The shares of the highest filled and the lowest empty state are means over any states that are degenerate with them. Those within 0.3 eV can differ, since a flatter band nearby can outweigh that state.", "The rest of the states lies in shells that aren't named, such as most elements' outer s, or in no orbital, as between the atoms. Most metals' empty p shells aren't projected on, so their neighbours' counts and shares take in part of that weight.", "The empty d shell of Ba is projected on for the shares, and not for the counts.", "The d shell of Ba is wide enough to take in part of the neighbours' states, so its weight in the filled states can be too high.", "These states are calculated without spin–orbit coupling, which would split Ba 5p and Te 5p.", "The remaining notes are on the crystal's structure and ground state.", "r²SCAN+rVV10 can choose the wrong magnetic order, or give one to a crystal that really has none."], "caution": "The crystal's structure or ground state is in some doubt; see the notes after the results.", "structure": {"cell": {"a": 8.045, "b": 4.528, "c": 8.226, "beta": 112.98}, "sites": [["Ba", "4i", 0.2207, 0, 0.7149], ["N", "4i", 0.4464, 0, 0.537], ["Te", "2a", 0, 0, 0]], "relaxed_in": "r²SCAN+rVV10", "starting_structure": "a calculated one from the Alexandria database"}, "values": {"filled_shells": {"Ba 5p": {"electrons_per_atom": 6.0, "centre_eV": -13.45, "lower_mark_eV": -13.8, "upper_mark_eV": -12.4}, "N 2p": {"electrons_per_atom": 3.6, "centre_eV": -5.3, "lower_mark_eV": -7.8, "upper_mark_eV": -0.3}, "Te 5s": {"electrons_per_atom": 1.8, "centre_eV": -10.15, "lower_mark_eV": -11.5, "upper_mark_eV": -10.0}, "Te 5p": {"electrons_per_atom": 5.3, "centre_eV": -1.88, "lower_mark_eV": -2.4, "upper_mark_eV": -1.2}}, "shares_within_0.3_eV_of_the_valence_band_top_percent": {"N 2p": 71, "Ba 5d": 21, "Te 5p": 4, "the rest": 4}, "shares_within_0.3_eV_of_the_conduction_band_bottom_percent": {"N 2p": 52, "Ba 5d": 40, "Te 5p": 3, "the rest": 5}, "shares_of_the_highest_filled_state_percent": {"N 2p": 76, "Ba 5d": 16, "Te 5p": 3, "the rest": 5}, "shares_of_the_lowest_empty_state_percent": {"Ba 5d": 48, "N 2p": 45, "Te 5p": 3, "the rest": 4}}, "ground_state": {"method": "r²SCAN+rVV10", "program": "our DFT code", "energy_above_hull_meV_per_atom": 60, "magnetic_order": "antiferromagnetic"}, "notes_on_the_results": {"notes": ["The highest energy at which Ba 5p holds most of the states is −13.17 eV, and the next band begins 2.30 eV above that.", "The remaining notes are on the crystal's structure and ground state.", "In r²SCAN+rVV10, a gap as narrow as this crystal's is often half the real one, or less."]}, "run_times": {"this_property": ["Our DFT code, r²SCAN+rVV10 single point with density of states, 2 runs (10 atoms, 196 k-points, 1,183-point k-mesh for the density of states, spin-polarised): 58 to 71 s each on 16 vCPUs (AMD EPYC).", "Of these, the runs added for the analysis of the shells (methods run: r²SCAN+rVV10) used 15 vCPU-minutes.", "Of these, the runs added for the analysis of the band edges (methods run: r²SCAN+rVV10) used 19 vCPU-minutes.", "A calculation may also rest on runs that weren't added for it."]}}